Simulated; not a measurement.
{"formula": "UBC", "space_group": "Cmcm", "property": "phonon-limited electrical resistivity", "method": {"name": "An attempt at harmonic phonons and their coupling to the electrons by linear response in r²SCAN, without spin–orbit coupling, and then at the Boltzmann equation, whose result our own script scales to the converged plasma energy", "program": "dft", "known_error": "In our tests it gave 0.35 to 1.6 times the measured resistivities of 37 compounds, and typically 0.85 times, but no crystal in those tests has f electrons among its bands. None of those had U or a heavier element."}, "notes": ["r²SCAN treats the f electrons of U as ordinary band electrons, which is wrong where they are nearly localised. Their repulsion, which is left out, makes them heavier and scatters the carriers, so the real resistivity may be several times higher. Spin–orbit coupling is left out, which may matter with U.", "The remaining notes are on the crystal's structure and ground state.", "A partly filled 5f shell has several states in r²SCAN, and a calculation can end in one that is up to 0.1 eV per atom above the lowest, with another gap and another ranking of the magnetic orders. In our tests, r²SCAN's volumes for metals with moments on uranium ran from 4% too small to 7% too large. In our tests against measurement, r²SCAN bound uranium's carbides too weakly, by 0.05 to 0.3 eV per atom, and most where they have least carbon.", "DFT can miss strong correlation in the 5f bands of uranium, so the real states at the Fermi level may be quite different.", "r²SCAN can give a metal moments that are too large, or that the real one lacks, and can choose the wrong order."], "caution": "Some of these results are doubtful; see the notes after them.", "structure": {"cell": {"a": 3.658, "b": 12.001, "c": 3.321}, "sites": [["U", "4c", 0, 0.1385, 0.25], ["B", "4c", 0, 0.4649, 0.25], ["C", "4c", 0, 0.3342, 0.25]], "relaxed_in": "r²SCAN", "starting_structure": "a calculated one from the Materials Project"}, "values": {"resistivity_300K_microohm_cm": null}, "ground_state": {"method": "r²SCAN", "program": "dft", "energy_above_hull_meV_per_atom": 0, "magnetic_order": "antiferromagnetic"}, "notes_on_the_results": {"notes": ["No value is given. The ground state has moments, which a run in PBEsol didn't keep, and this calculation is of the crystal without them.", "The run's numbers follow all the same. They may be far off.", "The DFT code relaxed the crystal again in r²SCAN, where its volume is 2.7% smaller. Linear response gave its harmonic phonons and their coupling to the electrons, on a mesh that stands for a supercell 12 Å wide. The electrons' smearing of 0.4 eV, with which the phonons were calculated, can hide a weak charge-density wave. For the sums over the Fermi surface, the phonons and their coupling were interpolated onto a much denser mesh.", "By the Boltzmann equation, phonons give a perfect crystal 16.9 μΩ cm at 300 K, as the inverse of its mean conductivity. It is 22.3 along a, 66.0 along b and 8.48 along c.", "Carriers, in r²SCAN: a plasma energy of 2.83 eV, 1.10 states per eV per atom at the Fermi level, and a root mean square speed of 0.18 × 10⁶ m/s. The plasma energy is a root mean square over directions. It is 2.70 along a, 1.51 along b and 3.81 along c.", "Scattering: λ = 0.15, and λ_tr = 0.15 with each collision counted by how much it turns the current. Half of λ_tr comes from phonons under 20.1 meV. The lifetime, by Drude's formula, is 36.1 fs.", "In μΩ cm, the resistivity is 1207 λ_tr over the square of the plasma energy in eV, times 0.82 for how fully 300 K excites the phonons, and times 0.93 for the rest: the current favours the states that scatter least, and the bands change within kT of the Fermi level. With only the temperature and the phonons' excitation changed, as in Ziman's formula, it rises by 0.445% per K at 300 K, and falls to 1.76 μΩ cm at 77 K, where that formula errs high. Half of the resistivity at 77 K comes from phonons under 15.7 meV.", "The mean free path, weighted by the current, is 8.84 nm. A square wire 8 nm wide along c, the best of three directions at right angles, would have 14.3 μΩ cm, if its walls scatter every electron diffusely. Wires in other directions may differ: in our two tests on cubic metals, they gave up to 7% more in NiAl, and about twice as much in ReO₃.", "By Drude's formula, the resistivity is scaled from the plasma energy on the Fermi surface's mesh to the converged one. The mean free path isn't scaled, and its change with the mesh isn't given. With an eighth of the points on the mesh for the Fermi surface, the resistivity comes out 2% lower, and changes by up to 2% along single directions, and the wire's differs by 1%. The full mesh's density of states is within 3% of the converged one. The phonons' own mesh wasn't refined. At q = (0, 1, 0), q = (0, 1, 0.5), q = (0.5, 0.5, 0) and q = (0.5, 0.5, 0.5) in the reciprocal axes of the cell that is given, where a distortion would double the primitive cell, the phonons are merely interpolated, so an instability there could be missed.", "The remaining notes are on the crystal's structure and ground state.", "The ground state's moments on uranium are the spins alone, without the orbital moments that spin–orbit coupling brings. The real moments on uranium, and their order, may be quite different, and in many such metals they vanish."]}, "run_times": {"this_property": ["r²SCAN single point, 2 runs (6 atoms): 6 s (128 k-points) and 19 s (1,188 k-points) on 4 vCPUs (Intel Xeon).", "r²SCAN relaxation (6 atoms, 480 k-points, 8 steps): 91 s on 4 vCPUs (Intel Xeon).", "r²SCAN DFPT electron–phonon coupling with its ground state, Boltzmann resistivity and Eliashberg equations (6 atoms, 540 k-points, 20-point q-mesh, 10,240-point fine k- and q-mesh): 3.3 h on 60 vCPUs (Intel Xeon).", "Together these used 199 vCPU-hours."]}}